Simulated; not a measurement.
{"formula": "Ag5Br5F2", "space_group": "C2/m", "property": "magnetic ground state among collinear orders", "method": {"name": "r²SCAN", "program": "dft", "known_error": "On oxides and halides that come out as metals without a U in our tests, it told rightly whether a magnet has a net moment or is an antiferromagnet in 25 of 44, and gave moments to 32 of 38 that have no magnetic order. Its competing phases and elements may have used any of our builds. Put on one zero, their energies agreed within 0.13 meV per atom in nine of ten, but about one magnetic run in fifty ended in another state."}, "notes": ["The moments are spins alone, and a site's is that within a sphere whose radius is about 0.4 of its atom's shortest bond.", "A label such as Ag1 counts that element's sites, in the structure's order.", "Without a U, r²SCAN can turn an insulating oxide or halide with moments into a metal.", "r²SCAN can give a metal moments that are too large, or that the real one lacks, and can choose the wrong order."], "caution": "Some of these results are doubtful; see the notes after them.", "values": {"magnetic_order": "antiferromagnetic", "kind_of_order_is_decided_in_this_method": true, "net_moment_μB_per_formula_unit": 0.0, "site_moments_μB": {"Ag1": [0.26, -0.26], "Br3": [0.19, -0.19]}, "list_of_orders": [{"order": "the ground state's order (spins opposed in none of the Ag1–Ag1 pairs at 3.80 Å, all at 6.88 Å and none at 10.95 Å)", "energy_meV_per_magnetic_atom": -19.9}, {"order": "parallel spins", "energy_meV_per_magnetic_atom": 0}, {"order": "spins opposed in none of the Ag1–Ag1 pairs at 3.80 Å, none at 6.88 Å and all at 10.95 Å", "energy_meV_per_magnetic_atom": 0.0}, {"order": "spins opposed in all of the Ag1–Ag1 pairs at 3.80 Å, half at 6.88 Å and all at 10.95 Å (0.2 μB on Ag)", "energy_meV_per_magnetic_atom": 4.9}]}, "structure": {"cell": {"a": 13.218, "b": 3.8, "c": 10.949, "beta": 91.99}, "sites": [["Ag", "2a", 0, 0, 0], ["Ag", "4i", 0.1204, 0, 0.3888], ["Ag", "4i", 0.3932, 0, 0.2551], ["Br", "2d", 0, 0.5, 0.5], ["Br", "4i", 0.2435, 0, 0.6653], ["Br", "4i", 0.3627, 0, -0.0013], ["F", "4i", 0.007, 0, 0.7665]], "relaxed_in": "r²SCAN", "starting_structure": "a calculated one from the Alexandria database"}, "ground_state": {"method": "r²SCAN", "program": "dft", "energy_above_hull_meV_per_atom": 7}, "notes_on_the_results": {"notes": ["By their coarse meshes of k-points, the list's energies can be several meV off.", "Spins are parallel out to 3.80 Å, and opposed in all of the Ag1–Ag1 pairs at 6.88 Å and in none at 7.60 Å. The spins form alternating (100) layers, 6.6 Å apart.", "This is the lowest state found from 11 collinear starts. The list's distances and energies, per magnetic atom, are from rougher runs with fewer k-points, on the structure relaxed from parallel spins. With the full k-points, and relaxed only where that promised a gain, this state lies 21 meV per magnetic atom below parallel spins. Relaxing this order promised next to no gain, so its structure is the one to which the parallel start relaxed. The list leaves out the state without moments, which lies at +13.1. The atoms that count as magnetic here are 1/5 of the Ag."]}}